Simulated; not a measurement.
{"formula": "CuGaSe2", "space_group": "I-42d", "property": "pair of antisites", "of": {"defect": "Cu and Ga on each other's sites", "charge": 0}, "method": {"name": "r²SCAN supercell, relaxed in a fixed cell", "program": "dft", "known_error": "It wasn't checked against measurement; in seven tests a larger cell changed it by up to 0.34 eV, and may change it by more where the two atoms aren't neighbours or leave their sites."}, "notes": ["Two nearby atoms of unlike elements, from among Cu and Ga, were exchanged in a supercell of 64 atoms that repeats every 11.2 Å, and all atoms were relaxed in the fixed cell.", "Only the neutral defect was calculated, though in a crystal with a gap a charged one may cost less.", "The remaining notes are on the crystal's structure and ground state.", "r²SCAN puts Cu's and Ag's filled d levels too high, so such a compound's gap is typically 0.6 to 1.1 eV too narrow, and can close."], "values": {"energy_to_exchange_two_nearby_atoms_eV": 1.01}, "structure": {"cell": {"a": 5.608, "c": 11.097}, "sites": [["Cu", "4a", 0, 0, 0], ["Ga", "4b", 0, 0, 0.5], ["Se", "8d", 0.2464, 0.25, 0.125]], "relaxed_in": "r²SCAN", "starting_structure": "a measured one from the Crystallography Open Database"}, "ground_state": {"method": "r²SCAN", "program": "dft", "energy_above_hull_meV_per_atom": 0, "magnetic_order": "none"}, "notes_on_the_results": {"notes": ["The cheapest pair is Cu–Ga (3.97 Å), whose exchange takes 1.01 eV.", "The mean distance to the atoms that were nearest to each site goes from 2.41 to 2.45 Å with Ga on Cu's site and from 2.43 to 2.39 Å with Cu on Ga's site.", "The crystal's gap in r²SCAN is 0.57 eV, and the swap leaves no level deep in it, and no free electrons or holes.", "A learned potential (PET-OMat) gave DFT its first guesses, and found no other low minimum by pushing the atoms around this pair, leaving aside any in which it goes back. Also relaxed: Cu–Ga (3.94 Å), 0.01 eV higher."]}, "run_times": {"this_property": ["The learned potential PET-OMat, relaxations of a supercell with an antisite pair (64 atoms, 2 defect positions): 29 s on 16 vCPUs (AMD EPYC).", "r²SCAN relaxation in a fixed cell, 3 runs (64 atoms, 9 k-points): from 5.6 min (3 steps) to 8.0 min (4 steps) on 16 vCPUs, summing to 20 min.", "r²SCAN single point, 6 runs (64 atoms): from 3.6 min to 6.4 min (both of those: 9 k-points, spin-polarised) on 16 vCPUs (AMD EPYC), summing to 32 min.", "r²SCAN single point (8 atoms, 72 k-points): 7 s on 4 vCPUs (AMD EPYC).", "Together these used 14 vCPU-hours.", "Its runs, timed or not, include those on the perfect crystal."]}}